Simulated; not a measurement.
{"formula": "Ti3Co4In", "space_group": "R-3m", "property": "optical response and colour of a metal", "method": {"name": "r²SCAN", "program": "dft", "known_error": "In our tests on 21 metals, its reflectance near 633 nm missed the measured one by 4 percentage points in the median, but by 19 to 28 in copper, TiN and AuAl₂, and in an earlier test by 38 in VN."}, "notes": ["The spectrum is that of independent particles, without local fields or spin–orbit coupling. The free electrons' damping isn't calculated, but taken as 0.1 eV. The transitions between bands are smeared by 0.1 eV, and their lifetimes, which would smooth peaks and dips, are left out.", "A reflectance is a flat surface's at normal incidence, and the colour is that of its mirror reflection in daylight. They and ε are means over polarisations. The film is free-standing and has that mean ε, and the sunlight is AM1.5G. The sphere is far smaller than the wavelength, and a value for a range is a mean over photon energy.", "These are the figures of the magnetic order that is given, and can change much with that order. The plasma energy and colour can be far off if the moments are false.", "The lowest plasmon is taken as the first energy at which ε₁ rises through zero with an ε₂ under 2, or under 5 if that zero is sharp. The strongest peak of energy loss can lie far higher. Over 8 eV ε₁ often grazes zero, so the plasmon can be many eV wide, and another zero could have counted. Its energy hasn't been tested against measurement.", "The remaining notes are on the crystal's structure and ground state.", "r²SCAN can give a metal moments that are too large, or that the real one lacks, and can choose the wrong order."], "values": {"unscreened_plasma_energy_of_free_electrons_eV": 2.4, "least_unscreened_plasma_energy_over_polarisations_eV": 2.32, "polarisation_of_plasmon_and_onset": "none, as they are those of the mean ε", "lowest_plasmon_eV": 15.01, "interband_onset_eV": null, "reflectance_percent": {"450 nm": 55, "550 nm": 54, "633 nm": 55, "650 nm": 55}, "permittivity_at_633_nm": {"ε1": 14, "ε2": 29}, "interband_ε2": {"0.5 eV": 51, "0.75 eV": 21, "1 eV": 13, "1.25 eV": 13, "1.5 eV": 19, "2 eV": 28, "3 eV": 27, "5 eV": 8.7}, "colour_CIELAB": {"L*": 79, "a*": 1, "b*": -1, "C*": 2}, "sunlight_absorbed_by_an_opaque_piece_percent": 47, "daylight_through_a_10_nm_film_percent": 15, "width_of_hyperbolic_range_eV": 0.0, "absorption_of_a_small_sphere_in_water_um2_per_um3": {"400 to 700 nm": 8.1, "700 to 1350 nm": 3.2}, "mean_interband_ε2_from_800_to_2500_nm": 20}, "structure": {"cell": {"a": 4.244, "c": 20.952}, "sites": [["Ti", "3a", 0, 0, 0], ["Ti", "6c", 0, 0, 0.2486], ["Co", "6c", 0, 0, 0.1185], ["Co", "6c", 0, 0, 0.3702], ["In", "3b", 0, 0, 0.5]], "relaxed_in": "r²SCAN", "starting_structure": "a guess, made by putting other elements into another crystal's structure, and relaxing or resizing it with learned potentials"}, "ground_state": {"method": "r²SCAN", "program": "dft", "energy_above_hull_meV_per_atom": 0, "magnetic_order": "ferromagnetic"}, "notes_on_the_results": {"notes": ["The free electrons' plasma energy is 2.40 eV (2.3 across c and 2.6 along c). The mean ε₁ first rises through zero at 0.81 eV, but with an ε₂ of 20 that is too damped to count as a plasmon. The lowest zero that is sharp, or has little loss, is the plasmon at 15.01 eV.", "Up to 8 eV, the mean ε₂ of the transitions between bands has a local peak of 29 at 1.9 eV. It is already over 1 at 0.3 eV, the lowest energy that is looked at, so no onset is given. A clear window, in which it stays under 1 just above the plasmon, is looked for only where the plasmon lies under 5 eV.", "Between 0.5 and 5 eV, a small sphere of it in water absorbs with its most prominent peak at 0.94 eV, where its cross-section for each volume is 4.7 μm² per μm³ and ε is 3.5 + 15i for the polarisation that absorbs most. By 5 eV that cross-section has risen further, to 57. The sphere's plasmon needs ε₁ near −3.5 and a small ε₂.", "From 0.73 eV to 0.86 eV, ε₁ is negative for one polarisation and positive for another, and that is the widest of several such stretches. But to count as hyperbolic it has to be larger in size than ε₂ in both, and no such range is 0.05 eV wide. Within that stretch it comes nearest at 0.77 eV, where ε is −5.7 + 24i across c and 4.1 + 16i along c."]}, "run_times": {"this_property": ["r²SCAN single point with independent-particle optics (8 atoms, 864 k-points, 70 empty bands, k·p interpolation between the k-points, spin-polarised): 62 min on 4 vCPUs (AMD EPYC)."]}}